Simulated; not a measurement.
{"formula": "LiB13C2", "space_group": "Imma", "property": "doping limits", "method": {"name": "r²SCAN supercells of the charged native defects, at one k-point, corrected for their size, and set against HSE06's band edges", "program": "VASP 6.6.1, with our DFT code for the band edges and the permittivity, and pydefect 0.10.1 for the correction", "known_error": "Where two crystals' limits differed by 0.75 eV or more, the one with the lower value had reached the higher measured carrier density in 26 of 26 p-type pairs, mostly against three oxides, and 36 of 47 n-type ones, and in wide gaps the limits can be too hopeful by 0.7 eV or more."}, "notes": ["A limit is the Fermi level at which the first of these native defects costs nothing, and says nothing of whether a dopant dissolves or is shallow.", "The remaining notes are on the crystal's structure and ground state.", "The gap in r²SCAN is typically 20 to 30% too narrow, by our tests."], "structure": {"cell": {"a": 5.664, "b": 10.81, "c": 8.028}, "sites": [["Li", "4e", 0, 0.25, 0.1962], ["B", "4e", 0, 0.25, 0.8641], ["B", "8h", 0, 0.0738, 0.6772], ["B", "8h", 0, 0.1667, 0.4878], ["B", "16j", 0.1604, 0.0689, 0.3408], ["B", "16j", 0.2469, 0.0717, 0.9485], ["C", "8h", 0, 0.1193, 0.8704]], "relaxed_in": "r²SCAN", "starting_structure": "a calculated one from the Materials Project"}, "values": {"host_band_gap_eV": 3.39, "p_type_limit_above_valence_band_eV": -0.26, "n_type_limit_below_conduction_band_eV": 1.53, "growth_for_these_limits": "the best for each doping"}, "ground_state": {"method": "r²SCAN", "program": "our DFT code", "energy_above_hull_meV_per_atom": 0, "magnetic_order": "none"}, "notes_on_the_results": {"notes": ["The limits are from vacancies of Li, B and C; interstitial Li, B and C; the antisites Li on B, Li on C, B on Li, B on C, C on Li and C on B. Of the sites of B, only three were calculated. Net charges are in brackets, with any spin. The elements' usual charges are no guide here, so each is taken with its electrons paired at growing charges of both signs, up to one that is too great for it, and beyond 4 only as far as its ions' full charges lead. One that involves only Li keeps its usual charge, though. Unpaired electrons are tried where one of those states has a level for them. A listed state needn't be the defect's stable one anywhere in the gap, and at a high charge may include carriers that the host traps beside it. A defect that rebuilds its bonds in a way that wasn't calculated may cost less, which would make a limit too hopeful. The supercell has 128 atoms, and its images lie 9.8 Å apart. There, at one mean-value k-point, away from Γ, VASP relaxed 192 defect structures with PBEsol, and then, with r²SCAN, each defect's best at each charge that it held. A relaxation stops, often at its first step in the second functional, once it is predicted to gain under 4 meV more in the first or 8 meV in the second, and that gain is counted. One that runs out of steps may have up to 50 meV left. The size correction (after Kumagai and Oba) uses a static permittivity of 9.3 to 19.3 by axis.", "Aligned by the mean electrostatic potential, HSE06's valence-band top lies 0.48 eV below r²SCAN's, and its conduction-band bottom 0.10 eV above r²SCAN's, whose gap is 2.81 eV with the supercell's settings. The chemical potentials are bounded by the crystal's competing phases, calculated in our DFT code with r²SCAN at 0 K. Any lower form of its own formula is ignored.", "p-type limit: −0.26 eV, counted from the valence-band top into the gap, and so inside the band. Only with the Fermi level there would interstitial Li (+), interstitial B (3+) and C on B (+) cost nothing. In a gap this wide, the error in that edge leaves it open whether p-type doping is hindered. This is in the growth that favours p-type doping most, with chemical potentials, counted from the elements at 0 K, of −1.52 eV for Li, −0.05 eV for B and −0.51 eV for C.", "In that growth, with the Fermi level at the valence-band top, the formation energies, in the order in which the donors would pin it, are 0.26 eV for interstitial Li (+), 0.79 eV for interstitial B (3+), 0.26 eV for C on B (+), 1.34 eV for Li on B (2+), 1.51 eV for the C vacancy (2+), 1.62 eV for B on Li (2+), 2.17 eV for interstitial B (2+, spin 1/2), 3.26 eV for the B vacancy (3+), 3.35 eV for Li on C (3+), 2.30 eV for Li on C (2+, spin 1/2), 5.02 eV for Li on B (4+), 1.28 eV for B on C (+), 4.05 eV for Li on B (3+, spin 1/2), 4.27 eV for interstitial C (3+, spin 1/2), 5.70 eV for interstitial C (4+), 1.49 eV for Li on B (+, spin 1/2), 3.19 eV for the B vacancy (2+, spin 1/2), 1.60 eV for the B vacancy (+), 1.75 eV for the C vacancy (+, spin 1/2), 1.94 eV for interstitial B (+), 4.12 eV for interstitial C (2+), 2.51 eV for B on Li (+, spin 1/2), 2.71 eV for Li on C (+), 4.07 eV for C on Li (+) and 4.45 eV for interstitial C (+, spin 1/2). Where a defect costs more at a greater charge, by these energies it never takes that charge with the Fermi level in the gap. Interstitial Li (+) has 3 B at 1.97 to 2.41 Å and 4 C at 2.23 Å.", "n-type limit: 1.53 eV, counted from the conduction-band bottom into the gap. With the Fermi level there, the Li vacancy (−) costs nothing. This is in the growth that favours n-type doping most, with chemical potentials, counted from the elements at 0 K, of −1.21 eV for Li, 0.00 eV for B and −0.98 eV for C, in equilibrium with elemental B and solid LiB₆C from the Materials Project.", "In that growth, with the Fermi level at the conduction-band bottom, the formation energies, in the order in which the acceptors would pin it, are −1.53 eV for the Li vacancy (−), −1.54 eV for the C vacancy (2−), −2.75 eV for the C vacancy (4−), −2.00 eV for B on C (3−), −1.79 eV for the C vacancy (3−, spin 1/2), −1.76 eV for the B vacancy (3−), −1.08 eV for Li on C (3−), −0.36 eV for B on C (−), −0.84 eV for Li on B (3−, spin 1/2), −0.59 eV for C on B (3−), −0.54 eV for C on B (4−, spin 1/2), −0.13 eV for the C vacancy (−, spin 1/2), −0.06 eV for the B vacancy (−), −0.07 eV for B on C (2−, spin 1/2), −0.11 eV for Li on B (4−), 0.87 eV for C on B (7−), 0.25 eV for the B vacancy (2−, spin 1/2), 1.43 eV for C on B (8−, spin 1/2), 0.54 eV for Li on C (2−, spin 1/2), 1.38 eV for B on Li (4−), 1.39 eV for C on Li (4−, spin 1/2), 1.23 eV for B on Li (3−, spin 1/2), 2.16 eV for C on B (5−), 1.07 eV for Li on B (2−), 0.62 eV for Li on C (−), 1.47 eV for C on B (2−, spin 1/2), 1.47 eV for B on Li (2−), 2.58 eV for C on Li (3−), 0.95 eV for Li on B (−, spin 1/2), 3.05 eV for interstitial B (3−), 2.25 eV for interstitial C (2−), 2.51 eV for interstitial B (2−, spin 1/2), 1.32 eV for C on B (−), 3.46 eV for C on Li (2−, spin 1/2), 7.04 eV for interstitial C (4−), 2.10 eV for B on Li (−, spin 1/2), 6.40 eV for interstitial C (3−, spin 1/2), 3.56 eV for interstitial C (−, spin 1/2), 3.70 eV for interstitial B (−) and 4.74 eV for C on Li (−). Where a defect costs more at a greater charge, by these energies it never takes that charge with the Fermi level in the gap. For a lower form of interstitial C (4−), a lower form of Li on B (4−), C on Li (5−), a lower form of C on B (5−) and a lower form of C on B (7−) there is only a rough estimate from PBEsol, by which each would pin the Fermi level later. Around the Li vacancy (−), its 11 nearest B (at first 2.45 to 2.76 Å away) move by under 0.05 Å on average, its 2 nearest Li (at first 2.96 Å away) move about 0.55 Å inwards, and its 2 nearest C (at first 2.97 Å away) move by under 0.05 Å on average.", "HSE06 often falls short in a gap this wide. DD-RSH-CAM, a hybrid whose exact exchange follows the crystal's screening in r²SCAN, puts the band edges 3.6 eV apart, by our DFT code and without spin–orbit coupling. With its edges in place of HSE06's, the same defects would give a p-type limit of −0.25 eV and an n-type limit of 1.75 eV. In our tests on four oxides and nitrides, published n-type limits lay within about 0.2 eV of DD-RSH-CAM's, and three p-type ones between the two hybrids'.", "The C vacancy (4+), the C vacancy (3+), Li on C (5+), Li on C (4+), B on Li (4+), B on Li (3+), B on C (3+), B on C (2+), C on Li (3+), C on Li (2+), C on B (3+) and C on B (2+) are left out, since each doesn't hold that charge here, and takes electrons from the valence band or from distant atoms. C on B (6−) is left out, since it doesn't hold that charge here, and gives electrons to the conduction band or to distant atoms. Whether a defect holds a charge was tested only in PBEsol or r²SCAN, so a state that is left out might be held with the Fermi level between r²SCAN's band edge and HSE06's. The p-type limit lies beyond r²SCAN's own band edge, so such a state could pin the Fermi level sooner. A hole or an electron in a wide orbital that is made of a band's own states is taken to move with that band's edge from r²SCAN to HSE06. The formation energies above include that change, which is 0.97 eV for interstitial C (4+), 0.97 eV for Li on B (4+), 0.48 eV for Li on B (3+, spin 1/2) and 0.97 eV for Li on C (3+)."]}, "run_times": {"this_property": ["Our DFT code, r²SCAN single point (32 atoms, 45 k-points): 7 s on 4 vCPUs (Intel Xeon).", "Our DFT code, HSE06 single point with band energies (32 atoms, 45 k-points, bands at 4 k-points): 1.7 min on 16 vCPUs (AMD EPYC).", "Our DFT code, r²SCAN single point with band energies (32 atoms, 75 k-points, bands at 4 k-points): 9 s on 4 vCPUs (Intel Xeon).", "Our DFT code, r²SCAN DFPT Γ-point phonons, permittivity and Born charges with their ground state (32 atoms, 45 k-points, further k-points of its own for the field's response): 51 s on 16 vCPUs (AMD EPYC).", "Our DFT code, r²SCAN DFPT Γ-point phonons with their ground state (32 atoms, 160 k-points): 94 s on 16 vCPUs (AMD EPYC).", "pydefect, finite-size charge corrections, 257 runs: 2 to 4 s each on 4 vCPUs, summing to 12 min.", "Our DFT code, r²SCAN DFPT permittivity and Born charges with their ground state (32 atoms, 45 k-points, further k-points of its own for the field's response): 11 s on 16 vCPUs (AMD EPYC).", "Our DFT code, RPA@r²SCAN dielectric matrix at one q-point with its ground state (32 atoms, 3 k-points, 1,025 empty bands, 150 eV screening cutoff): 19 s on 16 vCPUs (AMD EPYC).", "Our DFT code, DD-RSH-CAM single point (32 atoms, 45 k-points): 60 s on 16 vCPUs (AMD EPYC).", "Our DFT code, DD-RSH-CAM's screened stand-in single point with band energies (32 atoms, 45 k-points, bands at 4 k-points): 1.7 min on 16 vCPUs (AMD EPYC).", "Its runs, timed or not, include those on the perfect crystal, and any on an element, but not those behind its hull of competing phases."]}}